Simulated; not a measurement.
{"film": "amorphous In–Ga oxide (In:Ga = 1:1)", "defect": "one H in an oxygen vacancy", "method": "Plane-wave PAW DFT in VASP 6.6.1, with the potentials In_d, Ga_d_GW, Zn, O and H, at 450 eV, in a periodic amorphous cell of about 72 metal atoms, made self-consistent at the one k-point (¼, ¼, ¼). Each run begins with a rough one in PBEsol, which in a charged cell gives a BRMIX warning, as it starts from neutral atoms. Every run is a single point at a structure that r²SCAN relaxed in our DFT code, in a cell that a learned potential had quenched. A defect's structure is a minimum from a search about one site. It needn't be the lowest there, nor its charge the stable one. The cell has one defect for about 100 O, and a uniform background cancels any charge. Its O are matched to the perfect film's by the least movement, which also names any vacant site, and a distance from the defect is from the nearest of that site and its H. r²SCAN and LAK are meta-GGAs, and HSE06 is a screened hybrid. A quadrupole coupling, as NMR sees it, is C_Q = eQV_zz/h, where V_zz is the largest principal value in size of the electric field gradient at the nucleus, with the atoms at rest and no spin. η is that tensor's asymmetry, from 0 to 1, and near 1 the sign of C_Q means little. Q is 2.85783 for ²H, −25.58 for ¹⁷O, 772 for ¹¹⁵In, 107 for ⁷¹Ga and 122 for ⁶⁷Zn, in mb (Pyykkö, Mol. Phys. 116, 1328, 2018), the last good to 8%. The cores are frozen, so their polarisation is left out. The atoms described are any H, any hydroxyl's O, the nearest metal to any H on metal and, where electrons are trapped, the nearby metal or pair of metals whose spheres gain most s electrons in r²SCAN. Beside an H, those must also match the metals that hold the electrons in our DFT code. If that leaves no O or no metal, the most changed one is added, which is that within 4 Å whose 1s level the defect moves most, up or down. In, Ga and Zn count as bonded to O within 2.65, 2.35 and 2.5 Å, and to H within 2.45, 2.2 and 2.25, and H to O within 1.3.", "film's_making": "The film is modelled by 8 cubic, periodic and stoichiometric cells of 180 atoms, with no surface and no hydrogen of their own. A learned potential cooled each from a melt, at 10 K/ps from 1,900 to 700 K, at no pressure. r²SCAN relaxed the cells to zero pressure, though a cube keeps a shear stress of about 1 GPa, and aged them: it put a vacancy (neutral, and +2) or a proton at each O, or a hydride beside each metal atom, relaxed, undid that and relaxed again, and kept any form that was over 0.04 eV lower with no O–O or metal–metal bond. A wider search can still find lower ones. A sputtered or ALD film isn't made so, and its structure may differ.", "known_errors": "Against PySCF's r²SCAN with all electrons in 11 small molecules, the gradients at In, Ga and Zn were on average 10 to 12% too small with the usual potentials, and 2 to 4% with semicore ones, which free the next s and p shells. With either they were about 4% too small at O, and 3% too large at H. In four cells of amorphous InGaZnO₄, semicore potentials raised In's by 10%, Ga's by 9% and Zn's by 4%. No value here is corrected for that. In five defects' cells with the usual potentials, a cutoff of 600 eV or four k-points moved an element's in r²SCAN by under 1% on average. No larger cell was tried, and no second code has repeated a film.", "lab_check": "Against seven measured couplings of Zn, Ga and O in crystalline oxides and hydroxides, r²SCAN's median miss was 20%, which misses our bar of 15%, LAK's 20% and HSE06's 18%. r²SCAN's were 20 to 26% too small at three Ga, 43% at the one Zn, and up to 17% too large at three O. With semicore potentials, which we tried afterwards, its median miss was 18%. We found none at In or H, or in a film.", "series": "Quadrupole couplings: single H atoms in oxygen vacancies in amorphous In–Ga oxide (In:Ga = 1:1)", "cell": {"name": "cell 7, site 116", "atoms_with_no_defect": "In36 Ga36 O108", "side_Å": 13.26, "film's_density_g/cm³": 6.02}, "charge": "−1", "hydrogen_is": "H on metal", "metals_about_the_vacant_site_in_the_perfect_film": "Ga3", "atoms_within_4_Å_of_the_defect_or_described_below,_by_their_numbers_in_this_cell,_xyz_in_Å": "the vacant site: -1.87 0.81 0.25; H 179: 0.00 0.00 0.00; Ga 68: -0.07 0.08 -1.59; Ga 39: -2.60 -0.26 1.29; In 1: -2.32 2.29 0.86; Ga 60: 0.36 -1.44 1.29; O 133: 0.82 0.28 2.31; O 149: -0.18 -2.46 -0.27; O 90: 0.37 1.85 -1.85; Ga 50: 1.01 2.04 1.58; O 146: -0.39 3.11 0.95; O 95: 2.34 1.53 0.36; O 136: -2.99 -1.79 0.25; O 151: 2.44 -1.38 0.48; O 106: -1.63 -0.49 -2.34; O 161: -1.31 -1.37 2.19; O 167: 1.22 -0.91 -2.48; O 177: -4.15 3.07 0.09; O 122: -5.05 0.20 -0.20; O 145: -3.40 2.06 -2.39; Ga 41: 2.37 -1.86 -1.37; O 176: -3.76 -0.11 2.83; Ga 69: -4.75 1.77 -1.18; O 83: -2.88 2.62 2.91; Ga 63: 3.46 0.21 0.95; In 15: -1.83 -2.59 -1.82; In 33: 2.41 2.46 -1.54; O 124: 1.05 -2.90 2.31", "about_this_form": ["Its H is bonded as at charge +1, and metals nearby trap the two further electrons. Except in Ga-rich films with no In, such forms nearly always lie over their site's form at +1 in HSE06, even with the Fermi level at the conduction edge.", "The film doesn't go back once this defect is undone, so its changes include a lasting rearrangement."], "nuclei": [{"nucleus": "²H of atom 179", "is": "an H on metal", "neighbours_(and_how_many_O_each_metal_has)": "Ga at 1.60 Å (3 O), Ga at 1.97 Å (5 O); nearest O at 2.47 and 2.49 Å", "C_Q_MHz": {"r²SCAN": 0.077, "LAK": 0.08, "HSE06": 0.079}, "η": {"r²SCAN": 0.17, "LAK": 0.17, "HSE06": 0.18}}, {"nucleus": "¹⁷O of atom 151", "is": "the most changed O within 4 Å", "neighbours_(and_how_many_O_each_metal_has)": "Ga at 1.91 Å (4 O), Ga at 1.95 Å (4 O), Ga at 2.05 Å (5 O), Ga at 2.23 Å (5 O)", "from_the_defect_Å": 2.84, "in_the_perfect_film": "Ga at 1.87 Å (4 O), Ga at 1.92 Å (5 O), Ga at 2.01 Å (5 O)", "moved_from_there_Å": 0.34, "in_the_perfect_film_in_r²SCAN": {"C_Q_MHz": 5.05, "η": 0.3}, "C_Q_MHz": {"r²SCAN": 3.51, "LAK": 3.41, "HSE06": 3.56}, "η": {"r²SCAN": 0.65, "LAK": 0.65, "HSE06": 0.66}}, {"nucleus": "⁷¹Ga of atom 68", "is": "the nearest metal to an H on metal", "neighbours": "O at 1.82, 1.83 and 1.86 Å; H at 1.60 Å; nearest metal Ga at 3.13 Å", "from_the_defect_Å": 1.6, "in_the_perfect_film": "O at 1.83, 1.83, 1.85 and 1.92 Å; nearest metal Ga at 3.18 Å", "moved_from_there_Å": 0.75, "in_the_perfect_film_in_r²SCAN": {"C_Q_MHz": 16.0, "η": 0.67}, "C_Q_MHz": {"r²SCAN": -11.5, "LAK": -11.4, "HSE06": -11.7}, "η": {"r²SCAN": 0.62, "LAK": 0.62, "HSE06": 0.6}}, {"nucleus": "⁷¹Ga of atom 39", "is": "a metal with a share of the trapped electrons", "neighbours": "O at 1.89, 1.92 and 1.94 Å; nearest metal In at 2.60 Å", "from_the_defect_Å": 1.66, "in_the_perfect_film": "O at 1.82, 1.87, 1.88 and 1.89 Å; nearest metal In at 3.04 Å", "moved_from_there_Å": 0.3, "s_electrons_gained_in_r²SCAN": 0.11, "in_the_perfect_film_in_r²SCAN": {"C_Q_MHz": 12.6, "η": 0.56}, "C_Q_MHz": {"r²SCAN": -25.6, "LAK": -27.1, "HSE06": -26.2}, "η": {"r²SCAN": 0.46, "LAK": 0.45, "HSE06": 0.47}}, {"nucleus": "¹¹⁵In of atom 1", "is": "a metal with a share of the trapped electrons", "neighbours": "O at 2.09, 2.14 and 2.15 Å; nearest metal Ga at 2.60 Å", "from_the_defect_Å": 1.66, "in_the_perfect_film": "O at 2.04, 2.05, 2.11 and 2.11 Å; nearest metal Ga at 3.36 Å", "moved_from_there_Å": 0.5, "s_electrons_gained_in_r²SCAN": 0.11, "in_the_perfect_film_in_r²SCAN": {"C_Q_MHz": -322, "η": 0.46}, "C_Q_MHz": {"r²SCAN": 220, "LAK": 227, "HSE06": 239}, "η": {"r²SCAN": 0.56, "LAK": 0.65, "HSE06": 0.57}}], "other_atoms_within_4_Å": {"columns": "the atom (and its neighbours), its distance from the defect in Å, C_Q in MHz in the perfect film in r²SCAN, the same here in r²SCAN, LAK and HSE06, and η here in r²SCAN", "rows": ["Ga 60 (5 O and 1 H, was 4 O) 1.97 -10.4 7.3 7.4 7.6 0.82", "O 133 (Ga3) 2.47 6.31 6.32 6.02 6.48 0.10", "O 149 (In2Ga, was Ga3) 2.49 4.64 -4.22 -4.04 -4.34 0.83", "O 90 (InGa2) 2.64 5.36 4.76 4.35 5.01 0.51", "Ga 50 (4 O) 2.77 12.6 12.9 13.0 13.3 0.79", "O 146 (In2Ga) 2.82 6.48 6.28 5.83 6.55 0.21", "O 95 (InGa2) 2.82 5.69 5.63 5.28 5.84 0.48", "O 136 (In3Ga) 2.83 -2.26 -2.62 -2.56 -2.64 0.89", "O 106 (In2Ga) 2.89 6.15 5.50 5.09 5.79 0.17", "O 161 (In2Ga2) 2.89 3.01 3.12 2.99 3.16 0.14", "O 167 (InGa2) 2.91 4.19 5.49 5.22 5.64 0.28", "O 177 (InGa2) 3.22 5.71 5.70 5.37 5.88 0.04", "O 122 (InGa2) 3.27 4.01 4.86 4.65 5.01 0.53", "O 145 (In2Ga) 3.30 4.16 4.52 4.18 4.75 0.75", "Ga 41 (4 O, was 5 O) 3.31 11.4 11.4 11.5 11.9 0.61", "O 176 (InGa2) 3.33 -4.47 3.54 3.24 3.72 0.67", "Ga 69 (4 O) 3.35 22.2 22.5 22.4 23.0 0.64", "O 83 (InGa2) 3.38 6.15 5.63 5.31 5.84 0.55", "Ga 63 (4 O) 3.60 12.0 14.2 14.1 14.7 0.70", "In 15 (6 O, was 5 O) 3.65 256 155 154 163 0.68", "In 33 (6 O) 3.77 72 100 100 107 0.47", "O 124 (Ga3) 3.85 5.18 5.30 5.02 5.46 0.49"]}, "run_times": ["r²SCAN ground state, with core levels and field gradients, in VASP, 2 runs (180 atoms): 663 to 1,465 s each on 16 vCPUs (AMD EPYC).", "LAK ground state, with core levels and field gradients, in VASP (180 atoms): 856 s on 16 vCPUs (AMD EPYC).", "HSE06 ground state, with core levels and field gradients, in VASP (180 atoms): 2,357 s on 16 vCPUs (AMD EPYC)."]}